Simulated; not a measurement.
{"formula": "La3B2N4", "space_group": "Immm", "property": "surface energy and work function", "of": {"face": "(0 1 1)", "terminations": ["La, with N at 0.71 Å beneath it as cut", "N, with La at 0.95 Å beneath it as cut"]}, "method": {"name": "r²SCAN on a slab", "program": "dft", "known_error": "In our r²SCAN tests, work functions were 0.2 eV too low on average and up to 0.7 (37 faces of 16 crystals), and five elements' mean surface energies within 21% of measurement; compounds' are untested."}, "notes": ["Those differ slightly, which adds to the error of any difference between the runs, and can by itself fail a check.", "The surface stress is rough: in our test on one face of a metal, it went from 0.8 to 1.9 N/m with the mesh and the thickness.", "The slab's two sides differ, so its energy and stress are their means, and any pair of numbers is in the order of the terminations.", "The slab is bare and stoichiometric. A learned potential (PET-OMat) chose its cut and starting positions, from which r²SCAN relaxed it, with its middle held. A reconstruction may have been missed, and no other thickness was tried."], "values": {"mean_surface_energy_J_per_m2": 1.46, "work_function_eV": [2.8, 3.07], "mean_tensile_surface_stress_averaged_over_directions_N_per_m": -0.5, "outer_atoms_move_out_from_slab_middle_A": [{"La": -0.16}, {"N": -0.17}]}, "structure": {"cell": {"a": 3.632, "b": 6.418, "c": 11.003}, "sites": [["La", "2a", 0, 0, 0], ["La", "4j", 0.5, 0, 0.2993], ["B", "4h", 0, 0.1417, 0.5], ["N", "8l", 0, 0.2542, 0.3829]], "relaxed_in": "r²SCAN", "starting_structure": "a calculated one from the Materials Project", "slab": {"atoms": 27, "thickness_A": 16.6, "surface_cell": {"a": 3.63, "b": 6.62, "gamma": 74.1}}}, "ground_state": {"method": "r²SCAN", "program": "dft", "energy_above_hull_meV_per_atom": 0, "magnetic_order": "none"}, "notes_on_the_results": {"notes": ["The cut breaks 25.9 La–La (3.76 to 3.90 Å) and 25.9 La–N (2.55 to 2.73 Å) bonds per nm², besides 8.6 La–B (2.93 Å) contacts, for the two new faces together.", "Another cut of this face gives 1.34 J/m²."]}, "run_times": {"this_property": ["The learned potential PET-OMat, first guess at the structure, which DFT may not use (9 atoms): 8 s on 4 vCPUs (Intel Xeon).", "The learned potential PET-OMat, screening and relaxations of candidate slabs, 4 runs (at most 112 atoms): from 45 s (1 face) to 3.8 min (14 faces) on 16 vCPUs, summing to 6.7 min.", "r²SCAN relaxation in a fixed cell, 4 runs (cell with vacuum): from 44 s (27 atoms, 60 k-points, 4 steps) to 79 s (27 atoms, 60 k-points, 6 steps) on 16 vCPUs (AMD EPYC), summing to 4.2 min.", "r²SCAN single point, 4 runs: from 19 s (9 atoms, 1,620 k-points) to 98 s (27 atoms, 135 k-points, cell with vacuum) on 16 vCPUs, summing to 3.5 min.", "r²SCAN single point, 2 runs: 87 s (9 atoms, 1,620 k-points) and 1.8 min (18 atoms, 864 k-points) on 4 vCPUs.", "r²SCAN single point, 2 runs (cell with vacuum): 38 s (27 atoms, 135 k-points) and 4.5 min (54 atoms, 72 k-points) on 16 vCPUs (AMD EPYC).", "Together these used 5.4 vCPU-hours.", "These runs were for 4 cuts of its faces together."]}}